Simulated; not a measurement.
{"formula": "PbBi2S4", "space_group": "Pnma", "property": "the elastic constants, and the bulk, shear and Young's moduli", "method": {"name": "small strains, starting from the crystal as relaxed in PBEsol", "program": "our DFT code", "run_in": "PBEsol", "as_run": ["Our DFT code strained the relaxed crystal, in PBEsol."], "in_general": "The cell is strained slightly along each independent direction, its atoms are relaxed, and the elastic constants are read from the stresses, in the ground state's own method and magnetic order. The moduli are Hill's means for a dense polycrystal at 0 K. They say how a perfect crystal gives at first, and nothing of when it yields or breaks. Our DFT code, VASP or ABINIT gives the forces and stresses, and our own scripts fit the constants to them. Outside our DFT code they also relax the atoms, and they correct VASP's stress for its cutoff."}, "notes": ["Our DFT code strained the relaxed crystal, in PBEsol."], "structure": {"cell": {"a": 11.65, "b": 4.05, "c": 14.459}, "sites": [["Pb", "4c", 0.2488, 0.25, 0.1523], ["Bi", "4c", 0.0668, 0.25, 0.8916], ["Bi", "4c", 0.1019, 0.25, 0.4015], ["S", "4c", 0.0165, 0.25, 0.2145], ["S", "4c", 0.0563, 0.25, 0.5913], ["S", "4c", 0.2642, 0.25, 0.7995], ["S", "4c", 0.3373, 0.25, 0.5134]], "relaxed_in": "PBEsol", "starting_structure": "a measured one from the Crystallography Open Database"}, "values": {"bulk_modulus_in_GPa": 52, "shear_modulus_in_GPa": 27, "Young's_modulus_in_GPa": 69}, "notes_on_the_results": {"notes": ["Elastic constants in GPa (atoms relaxed under strains of about 1%, x along a and y in the plane of a and b): C₁₁ = 72.8, C₁₂ = 35.3, C₁₃ = 27.0, C₂₂ = 96.6, C₂₃ = 45.9, C₃₃ = 87.8, C₄₄ = 38.6, C₅₅ = 23.1, C₆₆ = 26.3.", "A polycrystal, by Hill's mean: bulk modulus 51.6 GPa, shear modulus 26.9 GPa, Young's modulus 68.8 GPa, Poisson's ratio 0.28."]}, "run_times": {"this_calculation": ["Our DFT code, PBEsol relaxation in a fixed cell for the elastic constants, 7 runs (28 atoms, 32 k-points): from 20 s to 48 s (both of those: 7 steps) on 16 vCPUs, summing to 3.8 min."]}}